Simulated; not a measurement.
{"formula": "La2YZrAs4", "space_group": "P2/m", "property": "relaxed structure and formation energy", "method": {"name": "r²SCAN+rVV10", "program": "dft"}, "notes": ["A learned potential took the relaxation's first steps, and DFT finished it. No distortion of lower symmetry was looked for, except any that an order of spins or orbitals brings, so the crystal may be unstable against one.", "The hull is built from a list of measured and predicted phases of these elements, in the same method. Most of those were relaxed by a learned potential and then loosely by DFT, which in a few left the potential's cell as it was.", "In our tests the cohesive energies of 22 transition metals missed by 0.4 eV per atom on average, and a compound carries its elements' errors in proportion.", "The states at the Fermi level are averaged over about 0.1 eV.", "A label such as La1 counts that element's sites, in the structure's order.", "Our list of phases has no other structure of this formula, so none was compared."], "values": {"formation_energy_eV_per_atom": -1.69, "energy_above_hull_meV_per_atom": 23, "cohesive_energy_eV_per_atom": 5.57, "band_gap_eV": 0.0, "states_at_fermi_level_per_eV_per_atom": 0.25, "unenhanced_sommerfeld_coefficient_mJ_per_K2_per_mol_of_atoms": 0.58, "density_g_per_cm3": 6.2, "volume_Å3_per_atom": 25.36, "magnetic_order": "none", "dimensions_of_bonding": 3, "is_polar": false, "nearest_neighbours_Å": {"Zr–As": 2.81, "Y–As": 2.89, "La–As": 3.0}, "neighbours": {"La1": "6 As (4 at 3.06 and 2 at 3.07 Å) [LaAs₆ octahedron, angles 85 to 95°]", "La2": "6 As at 3.00 Å [LaAs₆ octahedron, angles 85 to 95°]", "Y": "6 As at 2.89 Å [YAs₆ octahedron, angles 85 to 95°]", "Zr": "6 As (2 at 2.81 and 4 at 2.82 Å) [ZrAs₆ octahedron, angles 86 to 94°]", "As1": "1 Zr at 2.81 Å, 2 Y at 2.89 Å and 3 La (2 at 3.00 and 1 at 3.07 Å)", "As2": "2 Zr at 2.82 Å, 1 Y at 2.89 Å and 3 La (1 at 3.00 and 2 at 3.06 Å)"}, "lowest_mixture_of_other_formulas": [{"formula": "LaAs", "space_group": "Fm-3m", "share_of_atoms": 0.5, "formation_energy_eV_per_atom": -1.834, "structure_is_from": "the Materials Project"}, {"formula": "YAs", "space_group": "Fm-3m", "share_of_atoms": 0.25, "formation_energy_eV_per_atom": -1.831, "structure_is_from": "the Materials Project"}, {"formula": "ZrAs", "space_group": "P6_3/mmc", "share_of_atoms": 0.25, "formation_energy_eV_per_atom": -1.352, "structure_is_from": "the Materials Project"}], "energy_above_that_mixture_meV_per_atom": 23}, "structure": {"cell": {"a": 7.182, "b": 4.137, "c": 7.228, "beta": 109.16}, "sites": [["La", "1a", 0, 0, 0], ["La", "1e", 0.5, 0.5, 0], ["Y", "1f", 0, 0.5, 0.5], ["Zr", "1g", 0.5, 0, 0.5], ["As", "2m", 0.2517, 0, 0.7294], ["As", "2n", 0.266, 0.5, 0.2751]], "relaxed_in": "r²SCAN+rVV10", "before_relaxation": {"source": "a calculated one from the Alexandria database", "space_group": "P2/m", "cell": {"a": 7.21, "b": 4.159, "c": 7.25, "beta": 109.23}, "sites": [["La", "1a", 0, 0, 0], ["La", "1e", 0.5, 0.5, 0], ["Y", "1f", 0, 0.5, 0.5], ["Zr", "1g", 0.5, 0, 0.5], ["As", "2m", 0.252, 0, 0.7304], ["As", "2n", 0.2656, 0.5, 0.2741]]}}, "notes_on_the_results": {"notes": ["Through its 6 As, La1 shares edges with 6 La, 4 Y and 2 Zr, and corners with 6 Zr. Through its 6 As, La2 shares edges with 6 La, 2 Y and 4 Zr, and corners with 6 Y. Through its 6 As, Y shares edges with 6 La, 2 Y and 4 Zr, and corners with 6 La. Through its 6 As, Zr shares edges with 6 La, 4 Y and 2 Zr, and corners with 6 La.", "The formation energy is relative to double hcp La, hcp Y (ferromagnetic in r²SCAN+rVV10, unlike the real metal; the moments lower that metal by about 40 meV per Y atom), ω-Zr (lower in r²SCAN+rVV10 than its usual form) and grey As.", "No lower state came from starting with parallel or opposed spins."], "on_the_method": {"known_error": "On compounds with a large volume per atom in our tests, it missed measured formation enthalpies by 0.06 eV per atom and volumes by 1.7% on average. Its competing phases and elements may have used any of our builds. Put on one zero, their energies agreed within 0.13 meV per atom in nine of ten, but about one magnetic run in fifty ended in another state."}}, "run_times": {"relaxation_and_ground_state": ["The learned potential PET-MAD, first guess at the structure, which DFT may not use (8 atoms): 13 s on 4 vCPUs (AMD EPYC).", "r²SCAN+rVV10 single point, 4 runs (8 atoms): from 11 s (144 k-points, light settings) to 17 s (200 k-points, light settings) on 4 vCPUs (AMD EPYC), summing to 61 s.", "r²SCAN+rVV10 single point, 8 runs: from 7 s (8 atoms, 144 k-points, spin-polarised, light settings) to 20 s (16 atoms, 100 k-points, spin-polarised, light settings) on 16 vCPUs (AMD EPYC), summing to 99 s.", "r²SCAN+rVV10 relaxation (8 atoms, 200 k-points, 5 steps): 13 s on 16 vCPUs (AMD EPYC).", "r²SCAN+rVV10 single point with band energies (8 atoms, 240 k-points, bands at 324 k-points): 12 s on 16 vCPUs (AMD EPYC).", "Together these used 38 vCPU-minutes."]}}